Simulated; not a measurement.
{"formula": "ZnSe2O5", "space_group": "Pbcn", "property": "spin–orbit splittings at the band edges", "method": {"name": "r²SCAN with spin–orbit coupling", "program": "dft", "known_error": "In our tests on 11 semiconductors with no atom heavier than tellurium, r²SCAN's split-off energies were typically 5% under the measured ones (in Carrier and Wei, arXiv:cond-mat/0403409), while its gaps are usually too narrow, and its spin splittings have had only one test against measurement (Sakano et al., arXiv:1205.3005)."}, "notes": ["The bands, and so the gap, were made self-consistent with spin–orbit coupling, with no atom moved.", "The crystal has an inversion, which with time reversal keeps every level twofold, so no band's spins are split.", "The remaining notes are on the crystal's structure and ground state.", "The gap in r²SCAN is typically 20 to 30% too narrow, by our tests."], "values": {"r²SCAN_gap_without_the_coupling_eV": 3.51, "r²SCAN_gap_with_the_coupling_eV": 3.51, "valence_top_at": "Γ", "conduction_bottom_at": "Γ", "valence_spin_splitting_meV": 0, "valence_spin_splitting_coefficient_α_eV_Å": 0, "conduction_spin_splitting_meV": 0, "conduction_spin_splitting_coefficient_α_eV_Å": 0}, "structure": {"cell": {"a": 6.801, "b": 10.436, "c": 6.055}, "sites": [["Zn", "4c", 0, 0.0597, 0.25], ["Se", "8d", 0.1319, 0.3453, 0.0296], ["O", "4c", 0, 0.4309, 0.25], ["O", "8d", 0.1579, 0.0668, 0.5448], ["O", "8d", 0.1951, 0.2097, 0.1569]], "relaxed_in": "r²SCAN", "starting_structure": "a calculated one from the Materials Project"}, "ground_state": {"method": "r²SCAN", "program": "dft", "energy_above_hull_meV_per_atom": 0, "magnetic_order": "none"}, "notes_on_the_results": {"notes": ["Without the coupling, neither edge is a threefold level that lies clear of the other bands, so no split-off energy is given."]}, "run_times": {"this_property": ["r²SCAN+SOC single point with band energies (32 atoms, 24 k-points, with a search for the band edges over many further k-points): 32 s on 16 vCPUs (AMD EPYC)."]}}